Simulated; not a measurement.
{"property": "capture of carriers at a defect's level", "host": "3C-SiC", "formula": "SiC", "space_group": "F-43m", "defect": "a vacancy of C", "symbol": "v_C", "level": "(+2/+1)", "series": ["Capture at the levels of v_C in 3C-SiC", "Capture at the (+2/+1) level of v_C in 3C-SiC, alone and with a neighbouring defect", "Capture at the (+2/+1) level of defects on a site of C in 3C-SiC", "Capture at the (+2/+1) level of a vacancy on a group-IV site, in several hosts"], "method": "Every value is calculated by DFT, and not measured, in our plane-wave PAW DFT code. Each is under its method's name: the screened hybrid HSE06; DD-r²SCAN, which is r²SCAN with a share of 1/ε∞ = 0.153 of unscreened exact exchange; the middle-range hybrid HISS; or plain r²SCAN, whose gap is too narrow. The cell has 216 sites, on r²SCAN's lattice, with a shifted 2×2×2 k-mesh and smooth cutoffs centred on 390 eV (HSE06, DD-r²SCAN, HISS and r²SCAN). Each charge's start came from a search of many sites, shapes and spins in r²SCAN and HSE06, on an earlier build. HSE06 relaxed those starts. To find two states that a downhill path joins, one charge's structure is then given the other charge and relaxed. Each method relaxed both states at those spins, and followed each along the line through the minima, with closed shells kept unpolarised. Lower electronic states were searched for at both minima's structures, and not at the other points. The points take a looser SCF tolerance than the default, which moved a test's energy by under 0.2 meV. Where the carrier leaves its orbital on the defect, the difference of the two curves is extended as a straight line. Levels have Kumagai and Oba's correction (Phys. Rev. B 89, 195205), and count from that method's own band edges. The ions beyond the cell are added, as a second vibration that a point charge displaces, to the relaxation energies, Huang–Rhys factors, light, barriers and cross-sections. Cross-sections follow Alkauskas, Yan and Van de Walle (Phys. Rev. B 90, 075202), on each method's anharmonic curves. All take HSE06's electron–phonon coupling with the bands within 26 meV of the edge, uncorrected for the cell's charge, and a point charge's Sommerfeld factor at HSE06's harmonic mean mass. That analysis is by our own code. There is no spin–orbit coupling, dispersion term, vibrational entropy or narrowing of the gap by vibrations.", "lab_check": {"result": "This kind missed most of the marks that were set before it was compared with measurements. Only its levels passed. The figures are HSE06's, mostly for Si, Ge and GaN, and no gate oxide or silicon nitride was checked.", "levels": "Passed in HSE06 and DD-r²SCAN, and missed in the other two. 55 of 57 were found, and missed by 0.13 eV on average (10% of the gap), and by up to 0.67. DD-r²SCAN's missed by 0.13, HISS's by 0.18 and r²SCAN's by 0.28. Differences within a host missed by 0.14 eV, which is 90% of their mean size, though those over 0.2 eV had the right sign in 93% of pairs. The only three in oxides (Ga₂O₃ and ZnO) were all about 0.4 eV too shallow (34 to 71% of their depth). HSE06's gaps of GaN and AlN are 8% too narrow, and the other hybrids' 5 to 16% too wide. Oxides' gaps may be further off.", "relaxation_energies": "Missed. 20 were too large by 0.17 eV on average (53% of the measured mean), as an offset and not a factor, and the other hybrids' were larger still. In GaN about 0.07 eV of that comes from how the measured ones are defined. Changes within a host were good to 28%, and those over 0.1 eV had the right sign in 96% of pairs. Ten phonon energies were 37% too low, largely as they leave out the ions beyond the cell.", "light": "Missed. All 16 energies were too low, by 0.45 eV on average (17%; DD-r²SCAN's missed by 12% and HISS's by 11%) and by up to 1.3 in ZnO, though changes over 0.2 eV within a host all had the right sign. Ten widths in GaN were within 11% on average, but their order was unreliable.", "cross_sections": "Missed badly. 30 of 44 got a value. The 16 that release under three times their relaxation energy were off by a median factor of 10, and by up to 10⁵. The other 14 were off by a median factor of about 6,000, and by up to 10¹⁰ or more, nearly all too low, as were all 7 at attractive centres.", "barriers": "Missed. The cross-sections' own had a value for only 11, which missed by 0.02 eV on average, or as much as their size. Of the 16 classical barriers on the curves, 8 were under 0.1 eV, and the rest were 0.12 to 2.3 eV. So a high barrier or a small cross-section here doesn't show that the real capture is slow."}, "known_error": "A random sample, of 69 levels of 25 defects, was repeated in HSE06 in a cell about twice as large, at one k-point. In gaps over 2 eV the levels moved by 0.3% of the gap on average, the relaxation energies by 1.5% of their mean and the barriers by 5% of theirs. In narrower gaps those were 1.3%, 7% and 27%, the last mostly in a few cases. Cross-sections typically moved under twofold, but at worst by over 10⁵ (in Ge). By the later, fuller set of those repeats, about one in nine distances between the minima, and one in seven Huang–Rhys factors, moved by 10% or more. Searching 26 crossings in all coordinates changed their barriers by about 20% of their mean, and lowered 5 by over 0.1 eV. In a small cell, VASP's HSE06 repeated 172 sums of the two relaxation energies to 0.3% of their mean in the wider gaps, and to 0.5% in the narrower. In one more it ended in another electronic state, and was 55% higher. A barrier that rests on an extended curve is rough. Searching 61 defects again, with three times the random moves, found a lower state at 7 of their 183 stable charges (4%).", "definitions": "Q is the mass-weighted distance along the straight line from the higher charge's minimum (x = 0) to the lower's (x = 1). A charge's relaxation energy is its energy at the other's structure above its own minimum. Its phonon energy is from the cell's curvature along Q about that minimum, and its Huang–Rhys factor counts the phonons in its relaxation. A barrier on the curves is the least classical energy at which the two states meet, with the carrier at its band's edge. Tunnelling or a crossing off the line can make a real activation energy far lower, and a repulsive centre's field adds to it. Marcus's is (released − λ)²/4λ, for the mean relaxation energy λ, where the two are within twofold. A capture is inverted if it releases more than the final charge's relaxation energy. Light's energies are vertical ones, between the level and that band's edge. They're given where they lie in the gap and both charges keep the carrier on the defect, and don't show that it glows. A width is at half height, for a Gaussian. It takes one vibration along the line for all those in the cell, and so is narrower than they would give wherever soft and stiff ones both take part. A cross-section is for direct capture by many phonons alone, into one final structure, and is the coefficient over √(3kT/m), with the density-of-states mass. It leaves out capture through excited or hydrogen-like states, other vibrations, Auger capture and light, so a real one can be far larger. The carrier is taken to be in its band, though many oxides trap holes by themselves. A host's atom between the sites, with an empty site beside it, has sometimes just swung aside by about 1 Å, with its bonds whole. A small v is a vacancy.", "notes_with_values_in_HSE06_unless_they_name_another_method": ["Some of these results are doubtful; see the notes after them."], "band_gap_eV": {"HSE06": 2.23, "DD-r²SCAN": 2.6, "HISS": 2.75, "r²SCAN": 1.72}, "level_above_valence_band_eV": {"HSE06": 1.76, "DD-r²SCAN": 1.85, "HISS": 2.12, "r²SCAN": 1.31}, "distance_between_the_minima_u½Å": {"HSE06": 1.64, "DD-r²SCAN": 1.62, "HISS": 1.68, "r²SCAN": 1.56}, "longest_move_of_an_atom_Å": {"HSE06": 0.13, "DD-r²SCAN": 0.13, "HISS": 0.13, "r²SCAN": 0.12}, "part_of_each_relaxation_energy_from_ions_beyond_the_cell_eV": 0.08, "states": [{"charge": 2, "net_spin_μB": 0, "structure_in_HSE06": "A 4-fold site of C is empty.", "relaxation_energy_eV": {"HSE06": 0.62, "DD-r²SCAN": 0.63, "HISS": 0.7, "r²SCAN": 0.56}, "phonon_energy_meV": {"HSE06": 42, "DD-r²SCAN": 42, "HISS": 43, "r²SCAN": 41}, "Huang_Rhys_factor": {"HSE06": 14.0, "DD-r²SCAN": 14.0, "HISS": 15.0, "r²SCAN": 12.0}}, {"charge": 1, "net_spin_μB": 1, "structure_in_HSE06": "A 4-fold site of C is empty.", "relaxation_is_a_rough_one_from_an_extended_curve_in": "HSE06 and r²SCAN", "relaxation_energy_eV": {"HSE06": 0.51, "DD-r²SCAN": 0.54, "HISS": 0.53, "r²SCAN": 0.45}, "phonon_energy_meV": {"HSE06": 39, "DD-r²SCAN": 40, "HISS": 40, "r²SCAN": 38}, "Huang_Rhys_factor": {"HSE06": 12.0, "DD-r²SCAN": 12.0, "HISS": 12.0, "r²SCAN": 10.0}}], "electron_capture": {"reaction": "v_C(+2) + e⁻ → v_C(+1)", "centre": "attractive", "energy_released_eV": {"HSE06": 0.47, "DD-r²SCAN": 0.75, "HISS": 0.64, "r²SCAN": 0.41}, "barrier_rests_on_an_extended_curve_in": "HSE06, DD-r²SCAN, HISS and r²SCAN", "barrier_on_the_curves_eV": {"HSE06": 0.0, "DD-r²SCAN": 0.03, "HISS": 0.0, "r²SCAN": 0.0}, "Marcus's_barrier_eV": {"HSE06": 0.0, "DD-r²SCAN": 0.01, "HISS": 0.0, "r²SCAN": 0.0}, "emitted_light_eV": {"DD-r²SCAN": 0.22, "HISS": 0.11}, "absorbed_light_that_frees_the_carrier_eV": {"HSE06": 1.09, "DD-r²SCAN": 1.38, "HISS": 1.34, "r²SCAN": 0.97}, "doubts_on_the_cross_section": "The coupling along the line is very weak, as it is where symmetry forbids it, so other vibrations, or a band just past the edge, may carry the capture. An attractive centre often captures much faster through its hydrogen-like states.", "direct_multiphonon_cross_section_at_300_K_cm²": {"HSE06": 2.1e-18, "DD-r²SCAN": 1.3e-18, "HISS": 2.2e-18, "r²SCAN": 2.2e-18}, "its_range_among_the_hybrids_in_decades": 0.2, "in_HSE06": {"coupling_eV_per_u½Å": 0.0001, "coupling_taken_at": "v_C(+1)", "Sommerfeld_factor_at_300_K": 18.0, "coefficient_at_300_K_cm³_per_s": 4.4e-11, "cross_section_cm²": {"150 K": 4.8e-18, "450 K": 1.2e-18}, "its_activation_energy_near_300_K_eV": -0.03}}, "hole_capture": {"reaction": "v_C(+1) + h⁺ → v_C(+2)", "centre": "repulsive", "energy_released_eV": {"HSE06": 1.76, "DD-r²SCAN": 1.85, "HISS": 2.12, "r²SCAN": 1.31}, "Marcus's_barrier_eV": {"HSE06": 0.63, "DD-r²SCAN": 0.69, "HISS": 0.92, "r²SCAN": 0.32}, "emitted_light_eV": {"HSE06": 1.14, "DD-r²SCAN": 1.22, "HISS": 1.42, "r²SCAN": 0.75}, "its_width_at_0_K_eV": {"HSE06": 0.43, "DD-r²SCAN": 0.43, "HISS": 0.45, "r²SCAN": 0.4}, "absorbed_light_that_frees_the_carrier_eV": {"DD-r²SCAN": 2.39, "HISS": 2.65}, "direct_multiphonon_cross_section_at_300_K_cm²": {"HSE06": 8.1e-22, "DD-r²SCAN": 1.9e-22, "HISS": 2.8e-23, "r²SCAN": 6.8e-20}, "its_range_among_the_hybrids_in_decades": 1.5, "in_HSE06": {"coupling_eV_per_u½Å": 0.034, "coupling_taken_at": "v_C(+1)", "Sommerfeld_factor_at_300_K": 0.0067, "coefficient_at_300_K_cm³_per_s": 7.2e-15, "cross_section_cm²": {"150 K": 3.5e-23, "450 K": 8.2e-21}, "its_activation_energy_near_300_K_eV": 0.14}}, "agreement_between_methods": {"the_level_lies": {"in the gap's upper half": "HSE06, DD-r²SCAN, HISS and r²SCAN"}, "the_lower_barrier_on_the_curves_is": {"the electron's": "HSE06, DD-r²SCAN, HISS and r²SCAN"}, "the_electron's_capture_is": {"not inverted": "HSE06 and r²SCAN", "inverted": "DD-r²SCAN and HISS"}, "the_hole's_capture_is": {"inverted": "HSE06, DD-r²SCAN, HISS and r²SCAN"}, "range_of_λ_among_the_hybrids_as_percent_of_its_mean": 8}, "atoms_in_HSE06": {"orbital_that_takes_the_carrier": "By Löwdin's projections at x = 0.5 and one k-point, which can make like atoms differ, it has 16% on Si2 (mostly p), 14% on Si4 (mostly p), 14% on Si1 (mostly p) and 13% on Si3 (mostly p), and 4% on the half of the atoms that is furthest from the defect.", "bonds_and_near_distances_that_change_most_Å_from_+2_to_+1": ["Si1–Si4 3.296 → 3.042", "Si2–Si3 3.295 → 3.042", "Si3–Si4 3.297 → 3.214", "C4–Si4 1.845 → 1.903", "Si3–C2 1.845 → 1.903", "C1–Si2 1.845 → 1.903", "Si1–C3 1.845 → 1.903", "C6–Si5 1.922 → 1.895", "C5–Si6 1.922 → 1.895"], "shortest_distances_between_a_vacancy's_neighbours_Å": ["Si–Si 3.30 → 3.04 (3.08 in the perfect crystal)", "Si–Si 3.30 → 3.04 (3.08 in the perfect crystal)", "Si–Si 3.29 → 3.21 (3.08 in the perfect crystal)", "Si–Si 3.29 → 3.21 (3.08 in the perfect crystal)", "Si–Si 3.30 → 3.21 (3.08 in the perfect crystal)", "Si–Si 3.30 → 3.21 (3.08 in the perfect crystal)"], "columns": "atom | place at x = 0, in Å from the defect's middle | move to x = 1, in Å | moments at x = 0 and 1, in μB", "nearest_atoms": ["Si1 | -1.17 -1.17 -1.17 | 0.09 0.09 -0.03 | 0.00 0.14", "Si2 | -1.17 1.17 1.17 | 0.09 -0.09 0.03 | 0.00 0.14", "Si3 | 1.17 -1.17 1.17 | -0.09 0.09 0.03 | 0.00 0.14", "Si4 | 1.17 1.17 -1.17 | -0.09 -0.09 -0.03 | 0.00 0.14", "C1 | -2.17 2.17 -0.01 | 0.04 -0.04 0.02 | 0.00 0.00", "C2 | 2.17 -2.17 -0.01 | -0.04 0.04 0.02 | 0.00 0.00", "C3 | -2.17 -2.17 0.01 | 0.04 0.04 -0.02 | 0.00 0.00", "C4 | 2.17 2.17 0.01 | -0.04 -0.04 -0.02 | 0.00 0.00", "C5 | -0.01 2.17 -2.17 | -0.01 0.01 -0.04 | 0.00 0.03", "C6 | 2.17 -0.01 -2.17 | 0.01 -0.01 -0.04 | 0.00 0.03", "Si5 | 3.28 1.10 -3.28 | 0.00 -0.01 -0.01 | 0.00 0.01", "Si6 | 1.10 3.28 -3.28 | -0.01 0.00 -0.01 | 0.00 0.01"]}, "curves_in_HSE06": {"columns": "x | Q in u½Å | the cell's energy in eV above its own minimum, of v_C(+2) | of v_C(+1). Brackets mark a point that the curve leaves out, as one charge's electrons are changing their state there or before it, and a dash one that wasn't obtained.", "points": ["-2.15 | -3.53 | 2.597 | (3.055)", "-1.58 | -2.59 | 1.400 | (1.850)", "-1.04 | -1.70 | 0.601 | (1.044)", "-0.50 | -0.83 | 0.142 | (0.567)", "0.00 | 0.00 | 0.000 | (0.384)", "0.25 | 0.41 | 0.035 | 0.246", "0.50 | 0.82 | 0.138 | 0.114", "0.75 | 1.23 | 0.308 | 0.029", "1.00 | 1.64 | 0.543 | 0.000", "1.55 | 2.54 | 1.277 | 0.150", "2.10 | 3.44 | 2.258 | 0.608", "2.65 | 4.35 | (3.434) | 1.401", "3.24 | 5.31 | (4.771) | 2.584"]}, "host_crystal": {"primitive_cell_Å": ["2.1783 -2.1783 0.0000", "-2.1783 0.0000 -2.1783", "2.1783 2.1783 0.0000"], "supercell_matrix": [[-3, 0, 3], [-3, 0, -3], [-3, -6, -3]], "nearest_image_Å": 13.1, "means_over_directions_in_r²SCAN": {"optical_permittivity": 6.55, "static_permittivity": 9.86, "mean_longitudinal_optical_phonon_meV": 121}, "masses_of_one_band_and_valley_in_HSE06": {"electron": {"density_of_states": 0.32, "harmonic_mean": 0.28}, "hole": {"density_of_states": 1.7, "harmonic_mean": 0.46}}}, "notes_on_the_results": {"notes_with_values_in_HSE06_unless_they_name_another_method": ["In HISS the carrier changes its orbital on the defect between the minima. The curves keep to one orbital, so barriers beyond that change are less sure."]}, "run_times": ["HSE06 relaxation and search for lower electronic states in our DFT code, 3 runs (215 atoms): 25 to 31 s each on one H100.", "HSE06 in our DFT code: both charges' relaxations, the points of both curves, and the searches for lower electronic states (215 atoms): 228 s on one H100.", "HSE06 relaxation of the perfect supercell, and band edges in the primitive cell, in our DFT code (216 atoms): 14 s on one H200.", "HSE06 electron–phonon couplings with the band edges in our DFT code (215 atoms): 133 s on one H100.", "DD-r²SCAN in our DFT code: both charges' relaxations, the points of both curves, and the searches for lower electronic states (215 atoms): 406 s on one H100.", "DD-r²SCAN relaxation of the perfect supercell, and band edges in the primitive cell, in our DFT code (216 atoms): 19 s on one H200.", "HISS in our DFT code: both charges' relaxations, the points of both curves, and the searches for lower electronic states (215 atoms): 272 s on one H100.", "HISS relaxation of the perfect supercell, and band edges in the primitive cell, in our DFT code (216 atoms): 27 s on one H200.", "r²SCAN in our DFT code: both charges' relaxations, the points of both curves, and the searches for lower electronic states (215 atoms): 1,195 s on 32 vCPUs (AMD EPYC 9755).", "r²SCAN relaxation of the perfect supercell, and band edges in the primitive cell, in our DFT code (216 atoms): 22 s on 32 vCPUs (AMD EPYC)."]}